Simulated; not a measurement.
{"formula": "ScNbCoRu", "space_group": "P4mm", "property": "plasma frequency and Fermi velocity", "method": {"name": "r²SCAN", "program": "The DFT code and BoltzTraP2 26.3.1", "known_error": "In our tests on 28 metals, its plasma frequencies missed the measured ones by 13% in the median and were mostly too high, most of all in the magnets Fe and FeSn, at 1.7 and 2.6 times the measured."}, "notes": ["BoltzTraP2 interpolated the bands from 288 irreducible k-points. The sums over the Fermi surface are at 300 K, without spin–orbit coupling. The plasma frequency is Drude's, unscreened. All electrons are taken to have one mean free path λ, which isn't calculated. Correlations that make electrons heavier are left out.", "These are the figures of the magnetic order that is given, and can change much with that order.", "The remaining notes are on the crystal's structure and ground state.", "r²SCAN puts the magnetic metals Cr, Fe and Co too low in energy beside many of their compounds, so one that has been made can seem unstable, most of all where that element is among its competing phases.", "r²SCAN can give a metal moments that are too large, or that the real one lacks, and can choose the wrong order."], "values": {"plasma_frequency_eV": 3.71, "rms_fermi_velocity_1e5_m_per_s": 3.39, "resistivity_times_mean_free_path_1e-16_ohm_m2": 14.0, "lowest_plasma_frequency_eV": 3.01, "highest_plasma_frequency_eV": 4.02, "resistivity_times_mean_free_path_along_best_axis_1e-16_ohm_m2": 12.5, "resistivity_times_mean_free_path_along_worst_axis_1e-16_ohm_m2": 18.3, "spin_polarisation_of_current_percent": 32}, "structure": {"cell": {"a": 3.138, "c": 6.367}, "sites": [["Sc", "1a", 0, 0, 0], ["Nb", "1a", 0, 0, 0.4918], ["Co", "1b", 0.5, 0.5, 0.2608], ["Ru", "1b", 0.5, 0.5, 0.729]], "relaxed_in": "r²SCAN", "starting_structure": "a calculated one from the Alexandria database"}, "ground_state": {"method": "r²SCAN", "program": "dft", "energy_above_hull_meV_per_atom": 22, "magnetic_order": "ferromagnetic"}, "notes_on_the_results": {"notes": ["The plasma frequency is 4.02 eV in the ab plane and 3.01 along c, with a root mean square of 3.71.", "The resistivity times λ is 12.5 × 10⁻¹⁶ Ω m² in the ab plane and 18.3 along c, with a harmonic mean of 14.0.", "The mean plasma frequency is 3.02 eV for the majority spin and 2.16 eV for the minority spin, which add in squares. In these sums the two spins have 0.61 and 0.11 states per eV and atom, with root-mean-square velocities of 2.99 and 5.12 × 10⁵ m/s. With one relaxation time, the current's spin polarisation is 32%, in favour of the majority spin."]}, "run_times": {"this_property": ["r²SCAN single point with band energies, 3 runs (4 atoms, 3,456 k-points, spin-polarised): from 15 s (bands at 126 k-points) to 20 s (bands at 320 k-points) on 16 vCPUs (AMD EPYC), summing to 52 s.", "BoltzTraP2, band interpolation and Boltzmann transport, 2 runs (4 atoms, 6 bands): 7 s (288 irreducible k-points) and 8 s (126 irreducible k-points) on 4 vCPUs.", "Together these used 15 vCPU-minutes."]}}